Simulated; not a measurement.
{"formula": "Ca4Si2O7F2", "space_group": "P2_1/c", "property": "point defect", "of": {"defect": "Si vacancy", "site": ["Si", "4e", 0.227, 0.194, 0.6326]}, "method": {"name": "r²SCAN supercell at one k-point, searched from several starting structures in PBEsol, corrected for its size, and set against HSE06's band edges", "program": "VASP 6.6.1, with our DFT code for the band edges and the permittivity, and pydefect 0.10.1 for the correction"}, "notes": ["The remaining notes are on the crystal's structure and ground state.", "The gap in r²SCAN is typically 20 to 30% too narrow, by our tests."], "caution": "Some of these results are doubtful; see the notes after them.", "structure": {"cell": {"a": 7.524, "b": 10.527, "c": 10.88, "beta": 109.5}, "sites": [["Ca", "4e", 0.0296, 0.0847, 0.3159], ["Ca", "4e", 0.1639, 0.6326, 0.586], ["Ca", "4e", 0.3298, 0.1351, 0.9239], ["Ca", "4e", 0.4703, 0.5964, 0.2007], ["Si", "4e", 0.227, 0.194, 0.6326], ["Si", "4e", 0.3477, 0.6918, 0.8778], ["O", "4e", 0.0887, 0.2358, 0.4904], ["O", "4e", 0.2184, 0.0467, 0.67], ["O", "4e", 0.2291, 0.2187, 0.2559], ["O", "4e", 0.2209, 0.7195, 0.2599], ["O", "4e", 0.3024, 0.5447, 0.8374], ["O", "4e", 0.3612, 0.7324, 0.0242], ["O", "4e", 0.4363, 0.2292, 0.6209], ["F", "4e", 0.0748, -0.0005, 0.8968], ["F", "4e", 0.4274, 0.505, 0.6003]], "relaxed_in": "r²SCAN", "starting_structure": "a measured one from the Crystallography Open Database"}, "values": {"host_band_gap_eV": 6.45, "stable_charges": [3, 2, 1, 0, -2, -4], "transition_levels": [{"charges": "+3/+2", "above_valence_band_eV": 0.24, "below_conduction_band_eV": 6.21}, {"charges": "+2/+1", "above_valence_band_eV": 0.98, "below_conduction_band_eV": 5.47}, {"charges": "+1/0", "above_valence_band_eV": 2.08, "below_conduction_band_eV": 4.38}, {"charges": "0/-2", "above_valence_band_eV": 3.29, "below_conduction_band_eV": 3.17}, {"charges": "-2/-4", "above_valence_band_eV": 4.45, "below_conduction_band_eV": 2.01}], "formation_energy_with_fermi_level_at_valence_band_top_eV": {"+3": 1.45, "+2": 1.69, "+1": 2.67, "0": 4.75, "-1": 8.24, "-2": 11.32, "-3": 15.87, "-4": 20.21}, "formation_energy_with_fermi_level_in_mid_gap_eV": 4.75, "growth_for_these_energies": {"favours_the_defect": "most", "chemical_potentials_from_elements_at_0_K_eV": {"Si": -7.72}, "in_equilibrium_with": ["O₂ gas at 1000 K and 1 bar", "solid CaF₂ from the Materials Project", "solid Ca₂SiO₄ from the Materials Project"]}, "opposite_growth": {"chemical_potentials_from_elements_at_0_K_eV": {"Si": 0.0}, "in_equilibrium_with": ["elemental Si"], "adds_to_formation_energy_eV": 7.72}, "unpaired_electrons": {"+3": 1, "+2": 0, "+1": 1, "0": 0, "-2": 0, "-4": 0}, "capture_of_a_carrier": {"charge_before": -1, "captures": "electron", "zero_phonon_line_eV": 3.37, "relaxation_energy_eV": 2.32, "mean_phonon_energy_meV": null, "huang_rhys_factor": null, "classical_barrier_to_nonradiative_capture_eV": null, "emission_peak_if_radiative_eV": 1.05, "emission_width_at_300_K_eV": 0.94}}, "ground_state": {"method": "r²SCAN", "program": "our DFT code", "energy_above_hull_meV_per_atom": 0, "magnetic_order": "none"}, "notes_on_the_results": {"notes": ["Charges from +4 to −4 were calculated, in a supercell of 120 atoms whose images lie 11.0 Å apart. There, at one mean-value k-point, away from Γ, VASP relaxed 74 defect structures with PBEsol, and then, with r²SCAN, the best at each charge that the defect held. A relaxation stops, often at its first step in the second functional, once it is predicted to gain under 4 meV more in the first or 8 meV in the second, and that gain is counted. One that runs out of steps may have up to 50 meV left. The size correction (after Kumagai and Oba) uses a static permittivity of 7.8 to 9.0 by axis. Of two sites it is on the one that is lowest at a charge of −4, by 0.06 eV in PBEsol. Its other charges were started only there, and on another site its levels may differ.", "Aligned by the mean electrostatic potential, HSE06's valence-band top lies 0.79 eV below r²SCAN's, and its conduction-band bottom 0.30 eV above r²SCAN's, whose gap is 5.36 eV with the supercell's settings. Unless it is said below, a deep level stays put while those edges move, so its depth changes by that edge's shift.", "The level (0/−2) takes more than one electron at once (negative U), and there the charge −1 lies 0.20 eV higher. The level (−2/−4) takes more than one electron at once (negative U), and there the charge −3 lies 0.10 eV higher.", "At a charge of −4, one O atom nearby moves 1.0 Å away from the site, and then has 1 Si at 1.60 Å and 2 Ca at 2.30 to 2.42 Å, while 5 other O atoms move 0.5 to 0.9 Å. At a charge of −2, one Ca atom nearby moves 1.5 Å towards the site, and then has 3 O at 2.17 to 2.35 Å and 2 F at 2.40 to 2.54 Å, while one other Ca atom moves 0.8 Å towards the site, and two O have formed a bond of 1.48 Å. At a charge of 0, one O atom nearby moves 1.8 Å, into the empty site, and then has 2 O at 1.45 Å. At a charge of +1, with one unpaired electron and 94% of the atoms' spin on three O, one O atom nearby moves 1.8 Å, into the empty site, and then has 2 O at 1.33 to 1.36 Å. At a charge of +2, one O atom nearby moves 2.0 Å, into the empty site, and then has 1 O at 1.34 Å, while one other O atom moves 1.3 Å, and 4 atoms have between them formed 2 O–O bonds of 1.34 Å.", "At a charge of −1 the defect can capture an electron from the conduction-band bottom, which frees 3.37 eV. The atoms then rearrange, by 14.8 amu^½ Å in mass-weighted distance, and give 2.32 eV to phonons, so the emission peaks at 1.05 eV. Of that relaxation, 0.51 eV is the correction for the cell's size, mostly for the ions' polarisation beyond it. The motion and its forces are only those within the cell. An atom moves by 1.5 Å or more, so that distance is too long if a like site lies nearer. By the forces that set off that motion, the phonons' mean energy is 53 meV, and so the Huang–Rhys factor is 44. That makes the band 0.83 eV wide at half its height in the cold, and 0.94 eV at 300 K. The two states' parabolas cross 0.12 eV up, which is the classical barrier to capture without light. Any error in HSE06's gap passes into these energies. This capture is at the level (−1/−2), 3.08 eV above the valence-band top and 3.37 eV below the conduction-band bottom. That isn't among the levels above, since the state at a charge of −1 misses being stable by 0.20 eV where it comes nearest. In that state, with one unpaired electron and 79% of the atoms' spin on two O, one O atom nearby moves 1.8 Å, and then has 1 O at 1.38 Å. One pair of parabolas doesn't describe so long a move, so the phonons' energy, the Huang–Rhys factor and the barrier can't be trusted. In our tests in GaN, this method's emission peaks were 0.15 to 0.9 eV too low.", "At a charge of −2 at least one starting structure didn't settle, or rearranged the whole cell, and is left out. At a charge of −2 or above, the vacancy's holes can bond the anions around it in many ways. So further starting structures brought those anions together, or moved one towards the empty site. The most promising new structures, if any, were also relaxed in r²SCAN, and count where it finds them clearly lower. A still lower one isn't ruled out. That near the valence-band top, and at so high a charge, (+3/+2) may not lie in the gap at all, given the error of the correction for the cell's size.", "With the Fermi level at the valence-band top, the formation energy is 3.41 eV at a charge of +4. By these runs that charge is never stable, and in a larger cell the defect may not keep it.", "F₂ and O₂ are taken as no richer than at 1000 K and 1 bar, and all else is at 0 K. With the Fermi level less than 1.40 eV below the conduction-band bottom its energy is below zero, so it would form until it had pushed the Fermi level back.", "The size correction reaches 3.6 eV, so the energy at a charge of −3 and −4 is less sure. The level (+3/+2) lies inside r²SCAN's own valence band, and would leave the gap if it moved with that edge to HSE06's. By this method, the last hole at a charge of +3 and +2 is bound hardly more deeply, if at all, than one that traps itself in the perfect crystal, which gains 1.17 eV with its self-interaction avoided. So it may belong or pass to the host, and those charges may not be stable. Its structure at a charge of +3 isn't described here, and may differ by bonds that are broken or made. Only the nearest neighbours are listed, so longer bonds may be left out. HSE06 often makes so wide a gap too narrow, by a few tenths of an eV or, in the widest, by over 2 eV, so levels may lie further from one edge or both than is given, and one just inside the true gap may be missed. The edges' error also passes into the formation energies of charged states, and of those with a shallow or localised carrier."], "on_the_method": {"known_error": "This sort of defect wasn't checked systematically, but donors' levels deeper than 0.1 eV were 0.4 eV from measured ones on average, and anion vacancies' 0.6 eV; formation energies were 0.5 eV off for Schottky and Frenkel pairs, nearly all in halides, and a like calculation of neutral oxygen vacancies was 0.8 eV off."}}, "run_times": {"this_property": ["Our DFT code, r²SCAN single point (60 atoms, 20 k-points): 13 s on 16 vCPUs (AMD EPYC).", "Our DFT code, HSE06 single point with band energies (60 atoms, 6 k-points, bands at 1 k-point): 3.2 min on 32 vCPUs (AMD EPYC).", "Our DFT code, r²SCAN single point with band energies (60 atoms, 24 k-points, bands at 4 k-points): 23 s on 16 vCPUs (AMD EPYC).", "Our DFT code, r²SCAN DFPT Γ-point phonons, permittivity and Born charges with their ground state (60 atoms, 20 k-points, further k-points of its own for the field's response): 6.3 min on 16 vCPUs (AMD EPYC).", "pydefect, finite-size charge corrections, 68 runs: 2 to 5 s each on 4 vCPUs, summing to 3.3 min.", "Its runs, timed or not, include those on the perfect crystal, and any on an element, but not those behind its hull of competing phases."]}}